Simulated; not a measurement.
{"formula": "Cs3(HSeO4)(SeO4)", "space_group": "P2_1/m", "property": "orbital make-up of the electronic states", "method": {"name": "r²SCAN, with Löwdin's projections of the states", "program": "our DFT code", "known_error": "In our tests on 61 crystals, our DFT code and VASP agreed within 0.05 eV on a centre and 1 point on a share nine times in ten, but another choice of orbitals often changes a share by 10 to 60% of itself, and typically moves a centre by 0.1 eV, or by 0.3 for an early metal's d and 0.7 for a metal's p."}, "notes": ["Our DFT code projects the states on free atoms' orbitals, made orthogonal by Löwdin's method, and our own script averages over energy, so counts and shares are approximate.", "A shell's centre is the mean energy of the middle 80% of its filled states, over all its element's atoms, and its marks are the means around their 10% and 90% points. Its count includes its share of the bonds, so a formally empty shell has one too.", "What a shell has below the lowest energy that is counted, as in the 2s bands of N, O and F, is left out, so its count can be short.", "Energies are from the valence-band top, and states are counted down to −12 eV, or −17 for Cs 5p. A shell may have gaps between its marks, so its centre is a mean and needn't be a level. Weight in a distant band can pull a mark far out, and the centre too.", "The shares of the highest filled and the lowest empty state are means over any states that are degenerate with them. Those within 0.3 eV can differ, since a flatter band nearby can outweigh that state.", "The empty d shell of Cs isn't projected on, so the other atoms' shares take in part of that weight.", "These states are calculated without spin–orbit coupling, which would split Cs 5p and Se 4p.", "The remaining notes are on the crystal's structure and ground state.", "The gap in r²SCAN is typically 20 to 30% too narrow, by our tests."], "caution": "Some of these results are doubtful; see the notes after them.", "structure": {"cell": {"a": 8.466, "b": 6.386, "c": 10.908, "beta": 112.08}, "sites": [["Cs", "2e", 0.0025, 0.25, 0.236], ["Cs", "2e", 0.3883, 0.25, 0.0514], ["Cs", "2e", 0.6036, 0.25, 0.4471], ["H", "2e", 0.998, 0.25, 0.7259], ["Se", "2e", 0.2356, 0.25, 0.6767], ["Se", "2e", 0.7621, 0.25, 0.8209], ["O", "2e", 0.0154, 0.25, 0.6365], ["O", "2e", 0.2568, 0.25, 0.5348], ["O", "2e", 0.725, 0.25, 0.958], ["O", "2e", 0.973, 0.25, 0.857], ["O", "4f", 0.3041, 0.037, 0.7629], ["O", "4f", 0.3158, 0.5382, 0.2672]], "relaxed_in": "r²SCAN", "starting_structure": "a measured one, of the deuterated compound, from the Crystallography Open Database"}, "values": {"filled_shells": {"Cs 5p": {"electrons_per_atom": 6.0, "centre_eV": -5.71, "lower_mark_eV": -6.2, "upper_mark_eV": -4.8}, "H 1s": {"electrons_per_atom": 0.4, "centre_eV": -7.0, "lower_mark_eV": -9.9, "upper_mark_eV": -3.5}, "Se 4p": {"electrons_per_atom": 1.4, "centre_eV": -4.9, "lower_mark_eV": -6.6, "upper_mark_eV": -3.5}, "O 2p": {"electrons_per_atom": 4.9, "centre_eV": -1.93, "lower_mark_eV": -5.8, "upper_mark_eV": -0.2}}, "shares_within_0.3_eV_of_the_valence_band_top_percent": {"O 2p": 98, "the rest": 2}, "shares_within_0.3_eV_of_the_conduction_band_bottom_percent": {"O 2p": 33, "H 1s": 1, "the rest": 66}, "shares_of_the_highest_filled_state_percent": {"O 2p": 98, "the rest": 2}, "shares_of_the_lowest_empty_state_percent": {"O 2p": 29, "H 1s": 1, "the rest": 70}}, "ground_state": {"method": "r²SCAN", "program": "our DFT code", "energy_above_hull_meV_per_atom": 0, "magnetic_order": "none"}, "notes_on_the_results": {"notes": ["The highest energy at which Cs 5p holds most of the states is −5.39 eV, and the next band begins 0.15 eV above that.", "The rest of the states lies in shells that aren't named, such as most elements' outer s, or in no orbital, as between the atoms. At the conduction-band bottom it is so large that the named shells are a poor description. Most metals' empty p shells aren't projected on, so their neighbours' counts and shares take in part of that weight."]}, "run_times": {"this_property": ["Our DFT code, r²SCAN single point with density of states (28 atoms, 48 k-points, 378-point k-mesh for the density of states): 61 s on 16 vCPUs (AMD EPYC)."]}}